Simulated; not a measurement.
{"formula": "V6WMo", "space_group": "Amm2", "property": "plasma frequency and Fermi velocity", "method": {"name": "r²SCAN", "program": "The DFT code and BoltzTraP2 26.3.1", "known_error": "In our tests on 28 metals, its plasma frequencies missed the measured ones by 13% in the median and were mostly too high, most of all in the magnets Fe and FeSn, at 1.7 and 2.6 times the measured."}, "notes": ["BoltzTraP2 interpolated the bands from 1056 irreducible k-points. The sums over the Fermi surface are at 300 K, without spin–orbit coupling. The plasma frequency is Drude's, unscreened. All electrons are taken to have one mean free path λ, which isn't calculated. Correlations that make electrons heavier are left out.", "These are the figures of the magnetic order that is given, and can change much with that order."], "caution": "The crystal's structure or ground state is in some doubt; see the notes after the results.", "structure": {"cell": {"a": 4.302, "b": 6.065, "c": 8.538}, "sites": [["V", "2a", 0, 0, 0], ["V", "2b", 0.5, 0, 0.2397], ["V", "4d", 0, 0.2483, 0.7431], ["V", "4e", 0.5, 0.2496, 0.9942], ["W", "2a", 0, 0, 0.4894], ["Mo", "2b", 0.5, 0, 0.7464]], "relaxed_in": "r²SCAN", "starting_structure": "a calculated one from the Alexandria database"}, "values": {"plasma_frequency_eV": 4.63, "rms_fermi_velocity_1e5_m_per_s": 3.21, "resistivity_times_mean_free_path_1e-16_ohm_m2": 8.04, "lowest_plasma_frequency_eV": 3.25, "highest_plasma_frequency_eV": 6.05, "resistivity_times_mean_free_path_along_best_axis_1e-16_ohm_m2": 4.9, "resistivity_times_mean_free_path_along_worst_axis_1e-16_ohm_m2": 15.0}, "ground_state": {"method": "r²SCAN", "program": "dft", "energy_above_hull_meV_per_atom": 8, "magnetic_order": "antiferromagnetic"}, "notes_on_the_results": {"notes": ["The plasma frequency is 6.05 eV along b, 4.14 along a and 3.25 along c, with a root mean square of 4.63. On their own k-mesh, these sums have 1.11 states per eV and atom at the Fermi level.", "The resistivity times λ is 4.90 × 10⁻¹⁶ Ω m² along b, 9.79 along a and 15.0 along c, with a harmonic mean of 8.04.", "The remaining notes are on the crystal's structure and ground state.", "DFT often gives a metal weak moments that the real one lacks, so this one's may not be real."]}, "run_times": {"this_property": ["r²SCAN single point with band energies, 9 runs (16 atoms, 384 k-points, spin-polarised): from 32 s (bands at 69 k-points) to 2.9 min (bands at 352 k-points) on 16 vCPUs, summing to 15 min.", "BoltzTraP2, band interpolation and Boltzmann transport, 4 runs (16 atoms): from 7 s (32 bands, 69 irreducible k-points) to 15 s (32 bands, 1,056 irreducible k-points) on 4 vCPUs (AMD EPYC), summing to 42 s.", "Together these used 4.1 vCPU-hours."]}}